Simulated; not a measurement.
{"formula": "Fe2(TeO3)3", "space_group": "Pnma", "property": "orbital make-up of the electronic states", "method": {"name": "r²SCAN+U (U = 2.5 eV on Fe), with Löwdin's projections of the states", "program": "our DFT code", "known_error": "In our tests on eleven compounds of Cr to Ni, VASP's U, which acts on other orbitals than our DFT code's, gave the d states 1 to 9 points more of the valence edge, in one made the lowest empty state another band's, and moved the d states' centre up by up to 0.4 eV and the anion's p down by up to 0.6 in the five where those were compared, while another choice of orbitals often changes a share by 10 to 60% of itself."}, "notes": ["Our DFT code projects the states on free atoms' orbitals, made orthogonal by Löwdin's method, and our own script averages over energy, so counts and shares are approximate.", "A shell's centre is the mean energy of the middle 80% of its filled states, over all its element's atoms, and its marks are the means around their 10% and 90% points. Its count includes its share of the bonds, so a formally empty shell has one too.", "What a shell has below the lowest energy that is counted, as in the 2s bands of N, O and F, is left out, so its count can be short.", "Energies are from the valence-band top, and states are counted down to −12 eV, or −17 for Te 5s. A shell may have gaps between its marks, so its centre is a mean and needn't be a level. Weight in a distant band can pull a mark far out, and the centre too.", "The U lowers the filled states of the shell that it acts on and raises the empty ones, so these figures depend on its size.", "The shares of the highest filled and the lowest empty state are means over any states that are degenerate with them. Those within 0.3 eV can differ, since a flatter band nearby can outweigh that state.", "The rest of the states lies in shells that aren't named, such as most elements' outer s, or in no orbital, as between the atoms. Most metals' empty p shells aren't projected on, so their neighbours' counts and shares take in part of that weight.", "These states are calculated without spin–orbit coupling, which would split Te 5p.", "The remaining notes are on the crystal's structure and ground state.", "In our tests on oxides, the gap in r²SCAN with a U missed measured ones by 0.5 eV on average, and was about as often too wide as too narrow.", "r²SCAN+U can choose the wrong magnetic order, or give one to a crystal that really has none."], "values": {"filled_shells": {"Fe 3d": {"electrons_per_atom": 5.6, "centre_eV": -5.83, "lower_mark_eV": -7.1, "upper_mark_eV": -1.9}, "Te 5s": {"electrons_per_atom": 1.4, "centre_eV": -8.04, "lower_mark_eV": -10.2, "upper_mark_eV": -1.0}, "Te 5p": {"electrons_per_atom": 1.9, "centre_eV": -4.27, "lower_mark_eV": -6.4, "upper_mark_eV": -1.2}, "O 2p": {"electrons_per_atom": 5.1, "centre_eV": -2.79, "lower_mark_eV": -6.3, "upper_mark_eV": -0.8}}, "shares_within_0.3_eV_of_the_valence_band_top_percent": {"O 2p": 69, "Te 5s": 10, "Te 5p": 10, "Fe 3d": 8, "the rest": 3}, "shares_within_0.3_eV_of_the_conduction_band_bottom_percent": {"Fe 3d": 88, "O 2p": 7, "Te 5p": 4, "the rest": 2}, "shares_of_the_highest_filled_state_percent": {"O 2p": 69, "Te 5p": 11, "Te 5s": 11, "Fe 3d": 6, "the rest": 3}, "shares_of_the_lowest_empty_state_percent": {"Fe 3d": 86, "Te 5p": 5, "O 2p": 5, "Te 5s": 1, "the rest": 3}}, "structure": {"cell": {"a": 9.577, "b": 7.555, "c": 11.127}, "sites": [["Fe", "8d", 0.2261, 0.0556, 0.0579], ["Te", "4c", 0.0375, 0.25, 0.4893], ["Te", "4c", 0.0348, 0.25, 0.8372], ["Te", "4c", 0.3891, 0.25, 0.3209], ["O", "4c", 0.08, 0.25, 0.0069], ["O", "4c", 0.2587, 0.25, 0.1888], ["O", "4c", 0.3488, 0.25, 0.9622], ["O", "8d", 0.0933, 0.5647, 0.1568], ["O", "8d", 0.0972, 0.0661, 0.5934], ["O", "8d", 0.1983, 0.5645, 0.9031]], "relaxed_in": "r²SCAN+U (U = 2.5 eV on Fe)", "starting_structure": "a calculated one from the Materials Project"}, "ground_state": {"method": "r²SCAN+U", "program": "our DFT code", "energy_above_hull_meV_per_atom": 5, "magnetic_order": "antiferromagnetic"}, "run_times": {"this_property": ["Our DFT code, r²SCAN+U single point with density of states (56 atoms, 36 k-points, 240-point k-mesh for the density of states, spin-polarised): 12 min on 16 vCPUs (AMD EPYC)."]}}